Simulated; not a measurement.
{"step": "Mo(cyclo[CCHCHCHCH])(CO)2(NO)* → Mo(CO)2(NO)* + cyclo[CCHCHCHCH]*", "face": "Mo(110)", "about": "Part of a network of reactions for the thermal atomic layer deposition of Mo on itself. The slab was cut from the crystal at rev-vdW-DF2's lattice (a = 3.149 Å), and is 6.7 Å thick, with its lowest 50% of atoms held. In rev-vdW-DF2's tests of this slab with Cl, CO and an adatom, a finer k-mesh than the energies' moved an energy of adsorption by up to 0.03 eV (1.5%), a wider cell (where the site was the same) by 0.02 eV (0.8%), and more held layers by 0.02 eV (0.9%), where the percentages are of those energies' mean size. ", "method": "Plane-wave PAW DFT in our DFT code. rev-vdW-DF2 made the structures and vibrations, from starts that learned potentials proposed, and r²SCAN+rVV10, optB88-vdW and RPBE are single points on those structures. optB88-vdW is close kin to rev-vdW-DF2, so their agreement shows little, and RPBE has no dispersion, so it binds large fragments too weakly. A star marks what is adsorbed. Each fragment is alone in its cell on a clean face, where a film that grows is crowded and rough. Energies are electronic, with no zero-point energy unless they say so. The slab is Mo100, with its lowest 50 atoms held, in a cell of 1.75 nm² by 25 Å, with a dipole correction. Its k-mesh is 2×2 shifted for structures and 3×3 for energies, which are extrapolated from a Gaussian smearing of 0.2 eV. Each energy had a search for lower electronic states. rev-vdW-DF2's also tested for a magnet, and the other methods have spin only where it found one. Wavenumbers are with the slab held still, so by the reduced mass the stretch of a bond to one of its atoms is too low, by up to about half where that atom is much the lighter. Reactants and products are each at their lowest found, and apart, from runs that aren't among those timed here. Atoms count as bonded within 1.22 times the sum of their covalent radii plus 0.1 Å, and hollows of different stacking aren't told apart.", "search": "The learned potential PET-MAD began 64 scans, and refined the lowest. Another learned potential climbed from 32 copies of the lowest tops. A second search began from a low pose of Mo(cyclo[CCHCHCHCH])(CO)2(NO)* that DFT had relaxed. DFT tried 5 of the lowest paths, and a lower one may exist. Moves between sites and conformers are taken to be faster than the step. One calculator jumped between all these structures, which is the likely cause of any warning on its trajectory's energy.", "known_errors": ["Against 15 barriers of small molecules on Ru, Rh, Ir and NiAl, derived from measurements (three are those of functionals that match molecular beams, one of them RPBE), the mean absolute error was 0.41 eV (46% of the mean size) in rev-vdW-DF2, 0.50 (55%) in r²SCAN+rVV10, 0.35 (39%) in optB88-vdW and 0.16 (18%) in RPBE. On average rev-vdW-DF2 put the 7 from the gas 0.56 eV (77%) too low, the 5 splittings on the surface 0.29 eV (31%) too low and the 3 recombinations 0.28 eV (22%) too high. In rev-vdW-DF2, 29 differences between them of over 0.2 eV (0.87 on average) were 58% off, and 86% had the right sign. So rev-vdW-DF2 missed our pass mark (0.2 eV and 25%, with differences under 50% off and 85% right in sign). RPBE met it. Trends between faces are barely tested. No measured case had a halogen, a precursor or a large ligand, or was on Mo or a silicide.", "In all 26 whole reactions that were checked against tabulated enthalpies (of metal halides, carbonyls and RuO₄), all four methods put the way from the gaseous precursor to the film too far uphill, by a mean 1.6 to 1.9 eV a molecule (47% to 57% of the mean size). Their spread doesn't show this error, and how it's shared among the steps is unknown.", "A random 162 steps were searched again on PET-MAD alone, about three times as hard and from another seed. In rev-vdW-DF2 its top was over 0.1 eV lower (about 14% of a typical barrier) in 24, and that much higher in 11. Only 10 of the lower ones were converged saddles that lead to the products, and those were at most 0.5 eV lower.", "As a test of the program alone, VASP made r²SCAN+rVV10 single points on the same structures for 1099 steps of smaller fragments without spin. Its barriers differed from our DFT code's by a mean 0.004 eV (0.6% of their mean size), and by at most 0.03."], "outcome": "The top is a saddle that was converged on DFT's forces, with a negative curvature along its mode. DFT relaxations from its two sides gave the structures before and after it. Those could stop at 0.05 eV/Å, so either may be a shelf and no true minimum.", "top_above_the_reactants_eV": {"rev-vdW-DF2": 1.35, "r²SCAN+rVV10": 1.42, "optB88-vdW": 1.25, "RPBE": 1.12, "range": "0.30 eV, 23% of their mean size (0.17 eV without RPBE)"}, "reaction_energy_eV": {"rev-vdW-DF2": 0.13, "r²SCAN+rVV10": 0.07, "optB88-vdW": 0.12, "RPBE": -0.18, "range": "0.31 eV, 248% of their mean size (0.06 eV without RPBE)", "signs": "differ, but only by RPBE's"}, "rates": {"about": "By transition-state theory, at kT/h over the highest in free energy of the top and the two sides, with no tunnelling, diffusion or count of equivalent paths. Where two fragments meet, a constant is per site, and is to be multiplied by both coverages. The adsorbate's atoms vibrate harmonically on a rigid slab, with imaginary modes and those under 50 cm⁻¹ raised to that, which understates the entropy of what is loosely bound.", "°C": [200, 300, 400], "forward": {"rev-vdW-DF2_zero_point_change_to_the_top_eV": -0.01, "rev-vdW-DF2_prefactor_over_the_top_at_300_°C_per_s": "9.1e+12", "log10_rate_constant_per_s": {"rev-vdW-DF2": [-1.4, 1.2, 2.9], "r²SCAN+rVV10": [-2.1, 0.5, 2.4], "optB88-vdW": [-0.3, 2.0, 3.7], "RPBE": [1.0, 3.1, 4.6], "range": [3.1, 2.6, 2.2], "range_without_RPBE": [1.8, 1.5, 1.3]}}, "backward": {"rev-vdW-DF2_zero_point_change_to_the_top_eV": 0.0, "rev-vdW-DF2_prefactor_over_the_top_at_300_°C_per_s": "3.7e+12", "log10_rate_constant_per_s": {"rev-vdW-DF2": [-0.4, 1.8, 3.5], "r²SCAN+rVV10": [-1.9, 0.7, 2.5], "optB88-vdW": [0.5, 2.6, 4.1], "RPBE": [-1.4, 1.1, 2.8], "range": [2.4, 1.9, 1.6], "range_without_RPBE": [2.4, 1.9, 1.6]}}}, "in_rev-vdW-DF2": {"apart": {"Mo(cyclo[CCHCHCHCH])(CO)2(NO)*": "Mo to 3 Mo; C to 2 Mo (×4); C to 1 Mo; C to 3 Mo (×2); O to 2 Mo; N to 3 Mo; O to 1 Mo", "Mo(CO)2(NO)*": "Mo to 4 Mo; C to 3 Mo (×2); O to 1 Mo; N to 3 Mo; O to 2 Mo", "cyclo[CCHCHCHCH]*": "C to 2 Mo (×3); C to 1 Mo (×2)"}, "along_the_path": {"before": {"eV_against_the_top_on_the_structures_mesh": -0.83, "parting_Mo1–C2_Å": 2.2, "bonded": "Mo to 4 Mo; C to 1 Mo (×3); C to 2 Mo (×3); C to 3 Mo; O to 1 Mo (×3); N to 3 Mo"}, "top": {"eV_against_the_top_on_the_structures_mesh": 0.0, "parting_Mo1–C2_Å": 2.67, "bonded": "Mo to 4 Mo; C to 2 Mo (×3); C to 1 Mo (×3); C to 3 Mo; O to 1 Mo (×3); N to 3 Mo"}, "after": {"eV_against_the_top_on_the_structures_mesh": -0.24, "parting_Mo1–C2_Å": 3.71, "bonded": "Mo to 4 Mo; C to 2 Mo (×3); C to 1 Mo (×3); C to 3 Mo; O to 1 Mo (×3); N to 3 Mo"}}, "at_the_top": {"bonds_to_the_slab_Å": {"Mo1–Mo(s)": [2.56, 2.62, 2.9, 3.02], "C2–Mo(s)": [2.24, 2.48], "C3–Mo(s)": [2.43], "C5–Mo(s)": [2.36], "C7–Mo(s)": [2.33], "C9–Mo(s)": [2.31, 2.61], "C11–Mo(s)": [2.07, 2.12, 2.17], "O12–Mo(s)": [2.27], "C13–Mo(s)": [2.22, 2.5], "O14–Mo(s)": [2.19], "N15–Mo(s)": [2.02, 2.05, 2.17], "O16–Mo(s)": [2.1]}, "own_bonds_Å": {"Mo1–C2": 2.67, "C2–C3": 1.46, "C3–C5": 1.44, "C5–C7": 1.42, "C2–C9": 1.47, "C7–C9": 1.44, "Mo1–O12": 2.23, "C11–O12": 1.33, "Mo1–C13": 2.0, "C13–O14": 1.25, "Mo1–O16": 2.26, "N15–O16": 1.48}, "bader_charge_e": -3.48, "bader_charges_e": {"Mo1": 0.93, "C2": -0.44, "C3": -0.2, "C5": -0.14, "C7": -0.13, "C9": -0.23, "C11": -0.1, "O12": -1.08, "C13": 0.22, "O14": -1.12, "N15": -0.71, "O16": -0.71}, "work_function_eV": {"clean": 4.84, "with_it": 4.53}, "d_band_centre_of_the_bonded_atoms_when_clean_eV": -0.2, "largest_move_of_a_slab_atom_Å": 0.55, "wavenumbers_cm-1": "89i 81 98 110 137 186 188 200 228 263 267 275 298 310 316 343 361 376 418 422 440 463 513 555 557 567 582 772 781 792 802 846 863 938 977 1021 1046 1089 1100 1216 1260 1325 1366 1394 2901 2967 3114 3134", "structure_Å": "Mo1 0.00 0.00 1.98; C2 2.50 -0.94 2.06; C3 3.08 -2.25 2.32; H4 2.50 -3.18 2.41; C5 4.46 -2.13 2.73; H6 5.09 -2.94 3.06; C7 4.79 -0.74 2.75; H8 5.72 -0.31 3.11; C9 3.63 -0.02 2.27; H10 3.52 1.08 2.35; C11 -3.15 0.32 1.44; O12 -2.13 0.65 2.22; C13 0.32 1.97 1.93; O14 0.15 3.16 2.29; N15 -2.27 -2.37 1.33; O16 -1.00 -2.03 2.00; Mo(s) 1.81 -1.35 -0.03; Mo(s) 0.95 1.22 -0.06; Mo(s) -0.82 -1.48 -0.02; Mo(s) -1.81 1.18 0.04; Mo(s) 4.40 -1.31 0.52; Mo(s) 3.65 1.24 -0.02; Mo(s) -3.61 -1.29 0.22; Mo(s) -4.59 1.26 0.12; Mo(s) 0.03 3.74 0.18; Mo(s) -2.64 -3.93 0.09"}}, "notes": ["Whatever has over nine atoms other than H is in a wider cell than the rest. Each energy is taken against its own cell's clean slab."], "doubts": ["Some of these results are doubtful; see the notes after them."], "notes_on_the_results": {"doubts": ["Mo(cyclo[CCHCHCHCH])(CO)2(NO)* has a ligand that touches its Mo only by another atom than the usual N, which is 3.19 Å away.", "Mo(cyclo[CCHCHCHCH])(CO)2(NO)* has a ring that lies on the slab, and holds its Mo by only one carbon, so it's well on the way to splitting."]}, "run_times": ["a search for a fragment's poses with the learned potential PET-MAD (116 atoms): 1,411 s on 16 vCPUs (AMD EPYC).", "a search for a step's saddles with the learned potential PET-MAD, 3 runs (116 atoms): 2,649 to 5,392 s each on 16 vCPUs (AMD EPYC, Intel Xeon).", "rev-vdW-DF2 search for a saddle and its ends in our DFT code, with the learned potential PET-MAD choosing the steps, 3 runs (116 atoms): 3,195 to 9,221 s each on 16 vCPUs (AMD EPYC, Intel Xeon).", "rev-vdW-DF2 relaxation of a slab in our DFT code (100 atoms): 112 s on 16 vCPUs (AMD EPYC).", "rev-vdW-DF2 single point on a slab in our DFT code, with a search for lower electronic states, 3 runs (100 to 116 atoms): 64 to 717 s each on 16 vCPUs (AMD EPYC).", "r²SCAN+rVV10 single point on a slab in our DFT code, with a search for lower electronic states, 2 runs (100 to 116 atoms): 253 to 306 s each on 16 vCPUs (AMD EPYC).", "optB88-vdW single point on a slab in our DFT code, with a search for lower electronic states, 2 runs (100 to 116 atoms): 78 to 137 s each on 16 vCPUs (AMD EPYC).", "RPBE single point on a slab in our DFT code, with a search for lower electronic states, 2 runs (100 to 116 atoms): 63 to 142 s each on 16 vCPUs (AMD EPYC).", "searches for saddles and their ends with a learned potential, and not DFT (116 atoms): 31 s on one shared H100.", "rev-vdW-DF2 force constants of an adsorbate by finite differences in our DFT code, 3 runs (116 atoms): 1,424 to 3,891 s each on 16 vCPUs (AMD EPYC, Intel Xeon)."]}